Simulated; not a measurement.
{"formula": "MgAg4Sn", "space_group": "C2/m", "property": "Bader charges", "method": {"name": "r²SCAN, with Bader's analysis of the density", "program": "our DFT code", "known_error": "In our tests on over 100 crystals, our DFT code's and VASP's mean charges of an element differed by 0.01 e in the median, and by about 0.3 e at most, in perchlorates, where our DFT code's match a calculation with all the electrons."}, "notes": ["Sites are numbered by element in the order of the structure's list, and are given only where an element's atoms differ by 0.05 e or more.", "A Bader charge is not an oxidation state: in a salt it's usually smaller, and in an alloy it also counts how the atoms share the space.", "Our own script averages the atoms' charges, and gives any maximum of the density on a bond between two like atoms of a non-metal or metalloid to those atoms.", "Electrons between the atoms, as in an electride, count as an atom's unless the density has a maximum there.", "The values leave out spin–orbit coupling.", "The remaining notes are on the crystal's structure and ground state.", "r²SCAN puts grey tin, the reference for Sn, about 0.1 eV per atom too far below white tin, the metal (against the real difference in Mehl et al., arXiv:2010.07168). So a metal's formation energy can be about 0.1 eV too high for each Sn atom, as our fit to measured intermetallics also finds, with a wide scatter. That changes its energy above the hull only where elemental Sn is a competing phase."], "structure": {"cell": {"a": 9.244, "b": 4.141, "c": 6.076, "beta": 106.95}, "sites": [["Mg", "2a", 0, 0, 0], ["Ag", "4i", 0.3312, 0, 0.6752], ["Ag", "4i", 0.3341, 0, 0.1551], ["Sn", "2c", 0, 0, 0.5]], "relaxed_in": "r²SCAN", "starting_structure": "a calculated one from the Alexandria database"}, "values": {"mean_charges_e": {"Mg": 1.58, "Ag": -0.38, "Sn": -0.08}, "charges_of_unlike_sites_e": {"Ag1": -0.32, "Ag2": -0.43}, "mean_basin_volumes_Å3": {"Mg": 6.2, "Ag": 20.5, "Sn": 23.1}}, "ground_state": {"method": "r²SCAN", "program": "our DFT code", "energy_above_hull_meV_per_atom": 29, "magnetic_order": "none"}, "run_times": {"this_property": ["Our DFT code, r²SCAN single point with Bader charges (6 atoms, 864 k-points): 38 s on 4 vCPUs (AMD EPYC)."]}}